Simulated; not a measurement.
{"formula": "RhGeTe3", "space_group": "R-3", "property": "one free layer's structure and bands, and the energy to peel it off the crystal", "method": {"name": "r²SCAN+rVV10, with HSE06 for the gap that is marked so", "program": "dft", "known_error": "In our tests its exfoliation energies lay within the wide scatter of measurements for three crystals and 35% under the one measurement for a fourth, the gaps of 11 monolayers were on average a fifth narrower than tunnelling spectra give on a substrate (which itself narrows them), and the ionisation energies of three dichalcogenides were within 0.15 eV of the usual values on a substrate, so that with the narrow gaps their affinities came out 0.4 to 0.6 eV too large, while wide-gap BN's ionisation energy was 1.5 eV too small. Those tests were all without HSE06."}, "notes": ["The layer's other figures leave out spin–orbit coupling.", "The shortest contact between the crystal's layers is Te–Te.", "The layer was relaxed with about 14 Å of vacuum between its images, keeping its symmetry, and wasn't tested for distortions or unstable vibrations. Its cell is converged to about 0.3% by its stress, with any steps made between relaxations in fixed cells.", "The space group and the ground state are the bulk crystal's, as are the sizes of the errors in the later notes, though their warnings about the method hold for the layer too.", "The remaining notes are on the crystal's structure and ground state.", "With spin–orbit coupling a gap in r²SCAN+rVV10 is usually too narrow, so it needn't be nearer the real one than the gap without."], "caution": "Some of these results are doubtful; see the notes after them.", "structure": {"free_layer": {"layer_group_in_its_standard_setting": "p-31m", "cell": {"a": 6.782, "b": 6.782, "gamma": 120.0}, "columns": ["element", "x", "y", "height_Å"], "atoms": [["Rh", 0.3333, 0.6667, 0.0], ["Rh", 0.6667, 0.3333, 0.0], ["Ge", 0.0, 0.0, -1.189], ["Ge", 0.0, 0.0, 1.189], ["Te", 0.0, 0.379, -1.628], ["Te", 0.379, 0.0, -1.628], ["Te", 0.621, 0.621, -1.628], ["Te", 0.0, 0.621, 1.628], ["Te", 0.379, 0.379, 1.628], ["Te", 0.621, 0.0, 1.628]], "relaxed_in": "r²SCAN+rVV10"}, "bulk_crystal": {"cell": {"a": 6.815, "c": 19.986}, "sites": [["Rh", "6c", 0, 0, 0.1652], ["Ge", "6c", 0, 0, 0.4403], ["Te", "18f", 0.0042, 0.3801, 0.4192]], "relaxed_in": "r²SCAN+rVV10", "starting_structure": "a calculated one from the Alexandria database"}}, "values": {"exfoliation_energy_meV_per_Å2": 20.0, "exfoliation_energy_meV_per_atom": 80, "layer_band_gap_eV": 0.75, "layer_gap_is_direct": false, "layer_least_direct_gap_eV": 1.18, "layer_valence_top_at": "Γ", "layer_conduction_bottom_at": "a point 0.6 of the way from Γ to K", "layer_band_gap_hse06_eV": 1.07, "layer_band_gap_with_spin_orbit_eV": 0.51, "layer_ionisation_energy_eV": 5.1, "layer_electron_affinity_eV": 4.35, "layer_magnetic_order": "none", "layer_thickness_between_outermost_nuclei_Å": 3.26, "layer_strain_when_freed_percent": -0.5, "layer_spacing_in_the_crystal_Å": 6.66, "shortest_contact_between_layers_Å": 4.05}, "ground_state": {"method": "r²SCAN+rVV10", "program": "dft", "energy_above_hull_meV_per_atom": 26, "magnetic_order": "none"}, "notes_on_the_results": {"notes": ["Where the edges lie is less sure than the gap, since other valleys may come close.", "In HSE06, by the DFT code, at the same positions and without spin–orbit coupling, the layer's gap is 1.07 eV, indirect by 0.50 eV. The crystal's gap in HSE06 is 0.60 eV.", "In the DFT code's r²SCAN+rVV10, the layer's gap is 0.51 eV with spin–orbit coupling and 0.75 eV without.", "The remaining notes are on the crystal's structure and ground state.", "In r²SCAN+rVV10, a gap as narrow as this crystal's is often half the real one, or less."]}, "run_times": {"this_property": ["r²SCAN+rVV10 single point, 7 runs (10 atoms): from 14 s (25 k-points, cell with vacuum) to 38 s (150 k-points) on 4 vCPUs (AMD EPYC), summing to 2.6 min.", "r²SCAN+rVV10 single point, 3 runs (10 atoms, 150 k-points): 10 to 17 s each on 16 vCPUs (AMD EPYC), summing to 41 s.", "r²SCAN+rVV10 relaxation in a fixed cell, 3 runs (10 atoms, 25 k-points, cell with vacuum, 5 steps): 8 to 11 s each on 16 vCPUs (AMD EPYC), summing to 28 s.", "r²SCAN+rVV10 single point with band energies, 7 runs (10 atoms, 25 k-points, cell with vacuum): from 10 s (bands at 36 k-points) to 19 s (bands at 83 k-points) on 16 vCPUs (AMD EPYC), summing to 1.7 min.", "HSE06 single point with band energies (10 atoms, 32 k-points, bands at 3 k-points, cell with vacuum): 35 s on 32 vCPUs (AMD EPYC).", "HSE06 single point with band energies (10 atoms, 4×4×4 k-mesh, bands at 3 k-points): 33 s on 16 vCPUs (AMD EPYC).", "HSE06 single point (10 atoms, 32 k-points, cell with vacuum): 60 s on 32 vCPUs (AMD EPYC).", "HSE06 single point (10 atoms, 4×4×4 k-mesh): 40 s on 16 vCPUs (AMD EPYC).", "r²SCAN+rVV10+SOC single point with band energies, 2 runs (10 atoms, 32 k-points, cell with vacuum): 34 s (with a search for the band edges over many further k-points) and 44 s (bands at 12 k-points) on 16 vCPUs (AMD EPYC).", "Together these used 2.5 vCPU-hours."]}}